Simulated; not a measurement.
{"formula": "NaAu(IO3)4", "space_group": "P1", "property": "doping limits", "method": {"name": "r²SCAN supercells of the charged native defects, at one k-point, corrected for their size, and set against HSE06's band edges", "program": "VASP 6.6.1, with our DFT code for the band edges and the permittivity, and pydefect 0.10.1 for the correction", "known_error": "Where two crystals' limits differed by 0.75 eV or more, the one with the lower value had reached the higher measured carrier density in 26 of 26 p-type pairs, mostly against three oxides, and 36 of 47 n-type ones, and in wide gaps the limits can be too hopeful by 0.7 eV or more."}, "notes": ["A limit is the Fermi level at which the first of these native defects costs nothing, and says nothing of whether a dopant dissolves or is shallow. The growth may be as rich in I as the element is at 0 K, and isn't limited by the hot gas.", "The remaining notes are on the crystal's structure and ground state.", "A real form can lie above another if it is made at high pressure or temperature. DFT can also misrank two forms, as r²SCAN puts rutile above anatase, and hcp Co above bcc.", "In our tests on compounds of Rh, Ir, Pd, Pt or Au with oxygen or a halogen, the gap in r²SCAN was typically 30 to 50% narrower than HSE06's, which may itself be too wide."], "values": {"host_band_gap_eV": 3.6, "p_type_limit_above_valence_band_eV": null, "n_type_limit_below_conduction_band_eV": null, "growth_for_these_limits": "the one that needs the least gas"}, "structure": {"cell": {"a": 5.56, "b": 7.022, "c": 8.223, "alpha": 106.17, "beta": 95.71, "gamma": 110.17}, "sites": [["Na", "1a", -0.0083, -0.007, 0.0094], ["Au", "1a", 0.2297, 0.0044, 0.464], ["I", "1a", 0.3263, 0.6311, 0.1607], ["I", "1a", 0.331, 0.7065, 0.6967], ["I", "1a", 0.6397, 0.3518, 0.8476], ["I", "1a", 0.708, 0.3058, 0.3309], ["O", "1a", 0.0369, 0.382, 0.0881], ["O", "1a", 0.089, 0.7833, 0.5749], ["O", "1a", 0.1112, 0.7863, 0.2296], ["O", "1a", 0.1803, 0.7228, 0.8811], ["O", "1a", 0.3134, 0.233, 0.691], ["O", "1a", 0.3508, 0.2209, 0.3452], ["O", "1a", 0.4657, 0.6452, 0.3725], ["O", "1a", 0.4893, 0.3127, 0.0283], ["O", "1a", 0.6051, 0.9645, 0.7715], ["O", "1a", 0.6492, 0.6214, 0.8821], ["O", "1a", 0.7081, 0.046, 0.221], ["O", "1a", 0.8456, 0.3395, 0.5509]], "relaxed_in": "r²SCAN", "starting_structure": "a measured one from the Crystallography Open Database"}, "ground_state": {"method": "r²SCAN", "program": "our DFT code", "energy_above_hull_meV_per_atom": 7, "magnetic_order": "none"}, "notes_on_the_results": {"notes": ["The limits are from vacancies of Na, Au, I and O; the vacancy of a whole IO₃ ion; interstitial Na, Au, I and O; the antisites O on Na, O on I, O on Au, Na on O, I on O, I on Na, I on Au, Au on O, Au on Na, Na on I and Na on Au. Of the sites of I and O, only three each were calculated. Net charges are in brackets, with any spin. With its electrons paired, each is taken at its usual charges, or, if it has none, at growing charges of both signs, up to one that is too great for it, and beyond 4 only as far as its ions' full charges lead. Unpaired electrons are tried where one of those states has a level for them. A listed state needn't be the defect's stable one anywhere in the gap, and at a high charge may include carriers that the host traps beside it. No molecular ion was calculated as an interstitial. The supercell has 72 atoms, and its images lie 10.4 Å apart. There, at one mean-value k-point, away from Γ, VASP relaxed 202 defect structures with PBEsol, and then, with r²SCAN, each defect's best at each charge that it held. A relaxation stops, often at its first step in the second functional, once it is predicted to gain under 4 meV more in the first or 8 meV in the second, and that gain is counted. One that runs out of steps may have up to 50 meV left. The size correction (after Kumagai and Oba) uses a static permittivity of 7.1 to 10.3 by axis.", "Aligned by the mean electrostatic potential, HSE06's valence-band top lies 0.65 eV below r²SCAN's, and its conduction-band bottom 0.41 eV above r²SCAN's, whose gap is 2.53 eV with the supercell's settings. These values leave out spin–orbit coupling, which hardly changes the ground state's gap. In compounds of Au, HSE06's gap may err either way, and the limits with it, which we haven't checked. The chemical potentials are bounded by the crystal's competing phases, calculated in our DFT code with r²SCAN at 0 K, and by O₂ at 1000 K and 1 bar, with free energies from CODATA and the NIST-JANAF tables. Any lower form of its own formula is ignored.", "p-type limit: not settled, since the whole cell rearranged around one form of interstitial Au (3+), one form of I on O (3+) and one form of Au on O (3+), which might pin first. The structures that did settle put it at 1.34 eV or more, counted from the valence-band top into the gap. With the Fermi level at that value, the O vacancy (2+) and I on Au (2+) cost nothing. This is with chemical potentials, counted from the elements at 0 K, of −3.85 eV for Na, 0.00 eV for Au, −0.18 eV for I and −0.27 eV for O, in equilibrium with solid NaI₃O₈ from the Materials Project and solid AuI from the Materials Project. By these energies the crystal can't form from O₂ at 1000 K and 1 bar (−1.10 eV for O), so the growth that needs the least of that gas is taken, whether or not it is the best. For p-type doping it is usually the worst.", "In that growth, with the Fermi level at the valence-band top, the formation energies, in the order in which the donors would pin it, are −2.69 eV for the O vacancy (2+), −2.69 eV for I on Au (2+), −1.26 eV for interstitial Na (+), −4.66 eV for I on Na (4+), −3.08 eV for Na on O (3+), −2.05 eV for Au on Na (2+), −3.00 eV for I on Na (3+, spin 1/2), −1.85 eV for interstitial Au (2+, spin 1/2), −2.21 eV for interstitial Au (3+), −2.15 eV for Au on O (3+), −0.69 eV for interstitial Au (+), −3.35 eV for interstitial I (5+), −1.30 eV for Na on O (2+, spin 1/2), −1.28 eV for Au on O (2+, spin 1/2), −1.89 eV for I on O (3+), −1.10 eV for I on O (2+, spin 1/2), −0.55 eV for Au on Na (+, spin 1/2), −2.06 eV for interstitial I (4+, spin 1/2), −2.00 eV for Au on O (4+, spin 1/2), −1.14 eV for Au on O (5+, spin 1), −0.01 eV for O on Na (2+, spin 1/2), 0.20 eV for O on Au (3+), 0.11 eV for the IO₃ vacancy (+), 0.18 eV for Au on O (+), 0.23 eV for I on O (+), 0.26 eV for Na on O (+), 0.81 eV for O on Au (2+, spin 1/2), 1.65 eV for O on I (2+, spin 1/2), 3.28 eV for O on I (3+), 1.37 eV for O on Na (+), 2.12 eV for O on Au (+) and 2.88 eV for O on I (+, spin 1). Where a defect costs more at a greater charge, by these energies it never takes that charge with the Fermi level in the gap. For a lower form of interstitial I (5+), O on Na (3+), O on Au (4+), a lower form of Na on O (+), I on O (5+), I on O (7+), I on O (4+) and a lower form of Au on O (5+, spin 1) there is only a rough estimate from PBEsol, by which each would pin the Fermi level later. Around the O vacancy (2+), its nearest I (at first 1.81 Å away) moves about 0.65 Å outwards.", "n-type limit: not settled, since a calculation gave no energy for interstitial O (2−) and Na on I (4−), which might pin first. The structures that did settle put it at 0.72 eV or more, counted from the conduction-band bottom into the gap. With the Fermi level at that value, Na on Au (2−) and the Na vacancy (−) cost nothing. This is with chemical potentials, counted from the elements at 0 K, of −3.93 eV for Na, −0.03 eV for Au, −0.15 eV for I and −0.27 eV for O, in equilibrium with solid NaI₃O₈ from the Materials Project and solid AuI from the Materials Project. By these energies the crystal can't form from O₂ at 1000 K and 1 bar (−1.10 eV for O), so the growth that needs the least of that gas is taken, whether or not it is the best. For p-type doping it is usually the worst.", "In that growth, with the Fermi level at the conduction-band bottom, the formation energies, in the order in which the acceptors would pin it, are −1.45 eV for Na on Au (2−), −0.72 eV for the Na vacancy (−), −1.09 eV for the Au vacancy (3−), 0.18 eV for O on Au (3−), 0.21 eV for the Au vacancy (2−, spin 1/2), 0.85 eV for O on I (3−), 1.75 eV for O on I (5−), 1.51 eV for O on I (4−, spin 1/2), 0.38 eV for Na on Au (−, spin 1/2), 1.50 eV for O on Na (3−), 1.00 eV for O on Au (2−, spin 1/2), 1.25 eV for O on I (2−, spin 1/2), 1.99 eV for I on O (2−, spin 1/2), 1.44 eV for O on Na (−, spin 1), 1.99 eV for Au on O (−), 2.01 eV for O on Au (−), 2.14 eV for Na on O (−), 2.28 eV for I on O (−) and 3.12 eV for O on I (−). Where a defect costs more at a greater charge, by these energies it never takes that charge with the Fermi level in the gap. For the I vacancy (5−), a lower form of O on I (5−), O on I (7−), a lower form of Na on O (−), Na on O (3−) and I on O (3−) there is only a rough estimate from PBEsol, by which each would pin the Fermi level later. Na on Au (2−) has 6 O at 2.26 to 2.67 Å, where Au had 4 O at 1.98 Å, and lies 1.2 Å off the site.", "The O vacancy (3+) is left out, since it doesn't hold that charge here, and takes electrons from the valence band or from distant atoms. O on Na (2−), O on Au (5−), Au on O (3−) and Au on O (2−) are left out, since each doesn't hold that charge here, and gives electrons to the conduction band or to distant atoms. Whether a defect holds a charge was tested only in PBEsol or r²SCAN, so a state that is left out might be held with the Fermi level between r²SCAN's band edge and HSE06's. One of the runs for each of O on Na (3−) and O on I (7−) gave no usable energy, so a cheaper form may have been missed. A hole or an electron in a wide orbital that is made of a band's own states is taken to move with that band's edge from r²SCAN to HSE06. The formation energies above include that change, which is 1.31 eV for O on I (3+) and 0.65 eV for Au on O (5+, spin 1).", "The remaining notes are on the crystal's structure and ground state.", "The crystal lies 7 meV per atom above another structure of this formula, a measured one (COD 4336341) in space group P2_1/c."]}, "run_times": {"this_property": ["Our DFT code, r²SCAN single point (18 atoms, 48 k-points): 43 s on 4 vCPUs (Intel Xeon).", "Our DFT code, HSE06 single point with band energies (18 atoms, 48 k-points, bands at 5 k-points): 3.5 min on 16 vCPUs (AMD EPYC).", "Our DFT code, r²SCAN single point with band energies (18 atoms, 72 k-points, bands at 4 k-points): 12 s on 16 vCPUs (AMD EPYC).", "Our DFT code, r²SCAN DFPT Γ-point phonons, permittivity and Born charges with their ground state (18 atoms, 60 k-points, further k-points of its own for the field's response): 1.8 min on 16 vCPUs (AMD EPYC).", "pydefect, finite-size charge corrections, 253 runs: 2 to 4 s each on 4 vCPUs, summing to 13 min.", "Its runs, timed or not, include those on the perfect crystal, and any on an element, but not those behind its hull of competing phases."]}}